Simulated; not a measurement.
{"formula": "Y4GaTeSe2", "space_group": "P2/m", "property": "electric field gradients and quadrupole couplings", "method": {"name": "r²SCAN+rVV10", "program": "dft", "known_error": "In our tests on 74 crystals, 83 quadrupole couplings of various elements lay typically 10% from the measured ones, and within 25% four times in five, though small ones can be far off."}, "notes": ["The gradients are for atoms at rest. Vzz is the tensor's principal value of largest size. A coupling is the size of eQVzz/h, for the isotope's tabulated quadrupole moment Q (Stone, IAEA, INDC(NDS)-0833, 2021). A site's number counts its element's sites in the structure's order.", "Spin–orbit coupling is left out, which can move the gradients at and beside Te. In our tests it moved some heavy elements' by next to nothing, and Bi's in Bi₂Se₃ by over half."], "caution": "Some of these results are doubtful; see the notes after them.", "values": {"sites": {"Y1": {"Vzz_1e21_V_per_m2": -2.83, "asymmetry": 0.19}, "Y2": {"Vzz_1e21_V_per_m2": 3.11, "asymmetry": 0.16}, "Ga": {"Vzz_1e21_V_per_m2": 3.71, "asymmetry": 0.17, "Vzz_axis": "along b", "isotope": "69Ga", "quadrupole_coupling_size_MHz": 15.3, "highest_NQR_line_MHz": 7.7}, "Te": {"Vzz_1e21_V_per_m2": 4.56, "asymmetry": 0.59}, "Se1": {"Vzz_1e21_V_per_m2": -2.59, "asymmetry": 0.5}, "Se2": {"Vzz_1e21_V_per_m2": -3.62, "asymmetry": 0.95}}}, "structure": {"cell": {"a": 7.222, "b": 4.106, "c": 7.318, "beta": 108.88}, "sites": [["Y", "2m", 0.255, 0, 0.7728], ["Y", "2n", 0.2463, 0.5, 0.236], ["Ga", "1a", 0, 0, 0], ["Te", "1f", 0, 0.5, 0.5], ["Se", "1e", 0.5, 0.5, 0], ["Se", "1g", 0.5, 0, 0.5]], "relaxed_in": "r²SCAN+rVV10", "starting_structure": "a calculated one from the Alexandria database"}, "ground_state": {"method": "r²SCAN+rVV10", "program": "dft", "energy_above_hull_meV_per_atom": 43, "magnetic_order": "none"}, "notes_on_the_results": {"notes": ["By Löwdin's projections, Ga's p orbital along the axis of Vzz holds 0.85 electrons, and the two across it 0.96 each on average. These counts move charge from anions to cations, so they compare only between sites with like neighbours, and to about 0.03 electron. In our tests an imbalance of under 0.2 electron followed the gradient poorly.", "At Y1, Y2, Te, Se1 and Se2, a coarser mesh of k-points may change the gradient by up to a quarter, or by 0.04 × 10²¹ V/m² where it is small.", "Where the asymmetry is near 1, Vzz's sign and axis say little."]}, "run_times": {"this_property": ["r²SCAN+rVV10 single point with electric field gradients, 2 runs (8 atoms): 23 s (972 k-points) and 38 s (1,936 k-points) on 16 vCPUs (AMD EPYC).", "r²SCAN+rVV10 single point (8 atoms, 420 k-points): 16 s on 16 vCPUs (AMD EPYC).", "Together these used 21 vCPU-minutes."]}}